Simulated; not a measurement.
{"formula": "Mg2NiPt", "space_group": "Fm-3m", "property": "plasma frequency and Fermi velocity", "method": {"name": "r²SCAN", "program": "The DFT code and BoltzTraP2 26.3.1", "known_error": "In our tests on 28 metals, its plasma frequencies missed the measured ones by 13% in the median and were mostly too high, most of all in the magnets Fe and FeSn, at 1.7 and 2.6 times the measured."}, "notes": ["BoltzTraP2 interpolated the bands from 1056 irreducible k-points. The sums over the Fermi surface are at 300 K, without spin–orbit coupling, averaged over magnetic domains. The plasma frequency is Drude's, unscreened. All electrons are taken to have one mean free path λ, which isn't calculated. Correlations that make electrons heavier are left out.", "These are the figures of the magnetic order that is given, and can change much with that order.", "The remaining notes are on the crystal's structure and ground state.", "r²SCAN can give a metal moments that are too large, or that the real one lacks, and can choose the wrong order."], "caution": "The crystal's structure or ground state is in some doubt; see the notes after the results.", "structure": {"cell": {"a": 6.171}, "sites": [["Mg", "8c", 0.25, 0.25, 0.25], ["Ni", "4a", 0, 0, 0], ["Pt", "4b", 0.5, 0.5, 0.5]], "relaxed_in": "r²SCAN", "starting_structure": "a calculated one from the Alexandria database"}, "values": {"plasma_frequency_eV": 4.58, "rms_fermi_velocity_1e5_m_per_s": 5.82, "resistivity_times_mean_free_path_1e-16_ohm_m2": 16.1}, "ground_state": {"method": "r²SCAN", "program": "dft", "energy_above_hull_meV_per_atom": 46, "magnetic_order": "antiferromagnetic", "kind_of_order_is_decided_in_this_method": false}, "notes_on_the_results": {"notes": ["On their own k-mesh, these sums have 0.35 states per eV and atom at the Fermi level.", "The remaining notes are on the crystal's structure and ground state.", "The magnetic order is undecided, since the lowest states are too close to rank with confidence.", "In its magnetic order, a distortion strains the crystal by up to 0.5%, which is averaged out in the structure that is given."]}, "run_times": {"this_property": ["r²SCAN single point with band energies, 8 runs (8 atoms, 2,048 k-points, spin-polarised): from 15 s (bands at 75 k-points) to 36 s (bands at 432 k-points) on 16 vCPUs (AMD EPYC), summing to 3.1 min.", "BoltzTraP2, band interpolation and Boltzmann transport, 4 runs (8 atoms, 14 bands): from 14 s (75 irreducible k-points) to 21 s (1,056 irreducible k-points) on 4 vCPUs (AMD EPYC), summing to 73 s.", "Together these used 54 vCPU-minutes."]}}